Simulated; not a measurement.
{"formula": "Ge3Si13", "space_group": "P1", "property": "Seebeck coefficient against doping and temperature", "of": {"carriers": "electrons"}, "method": {"name": "Boltzmann equation at a constant relaxation time, on HSE06's bands with spin–orbit coupling, as our own script fitted them to its levels and r²SCAN's", "program": "The DFT code and BoltzTraP2 26.3.1", "known_error": "In our tests on 16 doped crystals with gaps under 1 eV in r²SCAN, it missed 66 measured coefficients by 20 μV/K in the median, and nine in ten by under 70."}, "notes": ["BoltzTraP2 interpolated the bands from 576 k-points that symmetry leaves distinct, and misses further points near the edges by about 9 meV.", "Each mass is that of one parabolic band with as many electrons and the same conductivity or Seebeck coefficient. Those are of the electrons alone, and count the undoped crystal's own among them.", "The values without an axis are for grains of all orientations side by side. In so low a symmetry the axes are the conductivity's principal ones, which are found anew at each doping and temperature.", "While one sign of carrier conducts, the coefficient depends on how the relaxation time changes with energy, and not on its length. The second set of values has scattering in proportion to the density of states, which in doped crystals missed measurements by more, nearly always falling short, and sometimes had the wrong sign.", "The highest power factor is sought among the dopings of 10¹⁷ to 10²¹ per cm³ that give the coefficient the carriers' own sign, and leave the Fermi level within 0.5 eV of the gap.", "Doping only moves the Fermi level in the static crystal's bands, which is crude at 10²¹ per cm³. Phonon drag and polarons are left out, and whether the crystal can be so doped or so heated isn't calculated."], "caution": "Some of these results are doubtful; see the notes after them.", "values": {"net_doping_per_cm3": [1e+18, 1e+19, 1e+20, 1e+21], "seebeck_coefficient_microvolt_per_K": {"300 K": [-501, -304, -125, -38], "600 K": [-589, -391, -202, -70], "900 K": [-618, -447, -254, -97]}, "seebeck_coefficient_with_scattering_by_density_of_states_microvolt_per_K": {"300 K": [-444, -252, -84, -20], "600 K": [-532, -334, -147, -36], "900 K": [-554, -387, -196, -55]}, "seebeck_coefficient_by_axis_microvolt_per_K": {"best conducting": {"300 K": [-495, -299, -122, -40], "600 K": [-593, -396, -208, -74], "900 K": [-626, -454, -262, -101]}, "second": {"300 K": [-498, -303, -128, -33], "600 K": [-592, -395, -206, -63], "900 K": [-619, -449, -255, -90]}, "third": {"300 K": [-509, -312, -125, -40], "600 K": [-580, -382, -190, -72], "900 K": [-606, -436, -245, -102]}}, "conductivity_over_relaxation_time_1e18_per_ohm_m_s": {"300 K": [0.1, 1.0, 9.8, 63], "600 K": [0.091, 0.9, 8.6, 62], "900 K": [0.082, 0.79, 7.6, 60]}, "conductivity_over_relaxation_time_by_axis_1e18_per_ohm_m_s": {"best conducting": {"300 K": [0.11, 1.1, 10, 73], "600 K": [0.093, 0.93, 8.9, 71], "900 K": [0.087, 0.84, 8.2, 69]}, "second": {"300 K": [0.1, 1.0, 9.8, 69], "600 K": [0.092, 0.91, 8.8, 66], "900 K": [0.084, 0.81, 7.9, 62]}, "third": {"300 K": [0.096, 0.97, 9.6, 49], "600 K": [0.086, 0.86, 8.0, 50], "900 K": [0.075, 0.72, 6.8, 49]}}, "undoped_seebeck_coefficient_microvolt_per_K": {"600 K": -126, "900 K": -40}, "undoped_seebeck_coefficient_with_scattering_by_density_of_states_microvolt_per_K": {"600 K": 19, "900 K": 39}, "undoped_seebeck_coefficient_by_axis_microvolt_per_K": {"best conducting": {"600 K": -106, "900 K": -42}, "second": {"600 K": -147, "900 K": -67}, "third": {"600 K": -124, "900 K": -9}}, "undoped_conductivity_over_relaxation_time_1e18_per_ohm_m_s": {"600 K": 0.00033, "900 K": 0.02}, "undoped_conductivity_over_relaxation_time_by_axis_1e18_per_ohm_m_s": {"best conducting": {"600 K": 0.00035, "900 K": 0.021}, "second": {"600 K": 0.00034, "900 K": 0.021}, "third": {"600 K": 0.00032, "900 K": 0.019}}, "undoped_carriers_of_each_sign_per_cm3": {"600 K": 2100000000000000.0, "900 K": 1.4e+17}, "fermi_level_above_the_conduction_band_bottom_eV": {"300 K": [-0.08, -0.02, 0.07, 0.28], "600 K": [-0.23, -0.11, 0.03, 0.27], "900 K": [-0.39, -0.21, -0.02, 0.26]}, "conductivity_mass_in_electron_masses": {"300 K": [0.27, 0.27, 0.29, 0.44], "600 K": [0.31, 0.31, 0.33, 0.45], "900 K": [0.36, 0.36, 0.37, 0.47]}, "seebeck_mass_in_electron_masses": {"300 K": [1.1, 1.1, 1.0, 1.3], "600 K": [1.0, 1.0, 1.1, 1.2], "900 K": [1.1, 1.1, 1.1, 1.2]}, "highest_power_factor_over_relaxation_time_1e10_W_per_m_K2_s": {"300 K": 16, "600 K": 37, "900 K": 63}, "doping_at_that_power_factor_per_cm3": {"300 K": 7e+19, "600 K": 2e+20, "900 K": 4e+20}, "seebeck_coefficient_at_that_power_factor_microvolt_per_K": {"300 K": -149, "600 K": -149, "900 K": -147}, "gap_of_these_bands_eV": 1.07}, "structure": {"cell": {"a": 6.714, "b": 10.254, "c": 10.255, "alpha": 81.78, "beta": 70.9, "gamma": 83.74}, "sites": [["Ge", "1a", 0, 0, 0], ["Ge", "1a", 0.0008, 0.3736, 0.8759], ["Ge", "1a", 0.3724, 0.6059, 0.046], ["Ge", "1a", 0.5001, 0.8155, 0.062], ["Ge", "1a", 0.8728, 0.6735, 0.3581], ["Ge", "1a", 0.8739, 0.5506, 0.7305], ["Si", "1a", 0.0004, 0.2499, 0.2506], ["Si", "1a", -0.0003, 0.8787, 0.3754], ["Si", "1a", 0.0002, 0.755, 0.7478], ["Si", "1a", 0.0025, 0.498, 0.4966], ["Si", "1a", 0.3723, 0.8614, 0.2995], ["Si", "1a", 0.3725, 0.7369, 0.6708], ["Si", "1a", 0.3736, 0.1109, 0.5464], ["Si", "1a", 0.3746, 0.2329, 0.1717], ["Si", "1a", 0.3747, 0.4839, 0.4215], ["Si", "1a", 0.378, 0.9884, 0.9176], ["Si", "1a", 0.3794, 0.3597, 0.7941], ["Si", "1a", 0.4931, 0.6882, 0.4384], ["Si", "1a", 0.4962, 0.5636, 0.8082], ["Si", "1a", 0.499, 0.0631, 0.3134], ["Si", "1a", 0.5004, 0.1896, 0.9363], ["Si", "1a", 0.5008, 0.3127, 0.5613], ["Si", "1a", 0.5001, 0.4338, 0.1894], ["Si", "1a", 0.5002, 0.9393, 0.6854], ["Si", "1a", 0.8718, 0.1713, 0.857], ["Si", "1a", 0.8725, 0.0487, 0.2369], ["Si", "1a", 0.8722, 0.4203, 0.1126], ["Si", "1a", 0.8748, 0.2968, 0.4835], ["Si", "1a", 0.8739, 0.9249, 0.6084], ["Si", "1a", 0.8776, 0.7947, 0.982], ["Si", "1a", 0.9948, 0.6234, 0.1228], ["Si", "1a", 0.9994, 0.1264, 0.6239]], "relaxed_in": "r²SCAN", "starting_structure": "a calculated one from the Open Quantum Materials Database"}, "ground_state": {"method": "r²SCAN", "program": "dft", "energy_above_hull_meV_per_atom": 5, "magnetic_order": "none"}, "notes_on_the_results": {"notes": ["The bands are r²SCAN's, corrected by a fit to HSE06's own levels at 36 k-points. Near the edges the fit misses a point that is left out of it by about 5 meV, on average.", "The bands have a gap of 1.07 eV, against a gap of 0.72 eV in r²SCAN with spin–orbit coupling.", "Within 0.3 eV of their bottom, the conduction bands have minima at a point near k = (0.42, −0.17, 0.17) (2 valleys), at a point near k = (0.42, −0.25, 0.58) (2 valleys, 0.01 eV higher), at a point near k = (−0.17, 0.42, 0.25) (2 valleys, 0.01 eV higher), at the zone-boundary point k = (0.5, 0, 0) (one valley, in one spin–orbit branch, 0.17 eV higher) and further off at other points. Here k is in the reciprocal axes of the conventional cell. Valleys with a barrier of under 15 meV between them count as one. Where the coupling parts the spins, a valley that is named for a point may lie beside it.", "The undoped crystal's own electrons and holes change the coefficient by 10 μV/K or more up to 10¹⁸ per cm³ at 900 K, and the second set's often at heavier doping and lower temperature too. Those values hang on the gap, and on giving electrons and holes the same relaxation time.", "The undoped values hang on the gap, and the coefficient above all on the assumption that electrons and holes have the same relaxation time. At 600 and 900 K the two sets disagree even in its sign, so the bands alone don't settle it. At 600 K they hold only for a perfect crystal, since a real one's defects can outnumber so few carriers. At 600 K the coefficient can be tens of μV/K off, since the sums count no state over 18 kT from the Fermi level. At 300 K the gap is too wide for the sums to give them.", "The remaining notes are on the crystal's structure and ground state.", "At its size, the gap in r²SCAN is typically 20 to 40% too narrow, by our tests, and can be under half the real one."]}, "run_times": {"this_property": ["r²SCAN+SOC single point with band energies, 11 runs (32 atoms, 40 k-points): from 82 s (bands at 14 k-points) to 4.6 min (bands at 72 k-points) on 16 vCPUs (Intel Xeon), summing to 39 min.", "Gaussian-process model of a hybrid's correction to the bands, 3 runs: 4 to 5 s each on 4 vCPUs (AMD EPYC), summing to 14 s.", "HSE06+SOC single point with band energies, 4 runs (32 atoms, 8 k-points, light settings): from 6.4 min (bands at 9 k-points) to 7.5 min (bands at 6 k-points) on 32 vCPUs (Intel Xeon), summing to 27 min.", "BoltzTraP2, band interpolation and Boltzmann transport (32 atoms, 30 bands, 576 irreducible k-points): 43 s on 4 vCPUs (AMD EPYC).", "BoltzTraP2, band interpolation and search for valleys (32 atoms, 30 bands, 576 irreducible k-points): 25 s on 4 vCPUs (AMD EPYC).", "Together these used 25 vCPU-hours."]}}